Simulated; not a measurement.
{"formula": "CsTbCdTe3", "space_group": "Cmcm", "property": "orbital make-up of the electronic states", "method": {"name": "r²SCAN+rVV10, with Löwdin's projections of the states", "program": "our DFT code", "known_error": "In our tests on 61 crystals, our DFT code and VASP agreed within 0.05 eV on a centre and 1 point on a share nine times in ten, but another choice of orbitals often changes a share by 10 to 60% of itself, and typically moves a centre by 0.1 eV, or by 0.3 for an early metal's d and 0.7 for a metal's p."}, "notes": ["Our DFT code projects the states on free atoms' orbitals, made orthogonal by Löwdin's method, and our own script averages over energy, so counts and shares are approximate.", "A shell's centre is the mean energy of the middle 80% of its filled states, over all its element's atoms, and its marks are the means around their 10% and 90% points. Its count includes its share of the bonds, so a formally empty shell has one too.", "In our tests against measurement (in arXiv:1505.05245 and arXiv:2007.11150), r²SCAN put the d states of Zn and Cd 1.6 to 3.2 eV too high.", "Energies are from the valence-band top, and states are counted down to −17 eV. A shell may have gaps between its marks, so its centre is a mean and needn't be a level. Weight in a distant band can pull a mark far out, and the centre too.", "The shares of the highest filled and the lowest empty state are means over any states that are degenerate with them. Those within 0.3 eV can differ, since a flatter band nearby can outweigh that state.", "The rest of the states lies in shells that aren't named, such as most elements' outer s, or in no orbital, as between the atoms. Most metals' empty p shells aren't projected on, so their neighbours' counts and shares take in part of that weight.", "The empty d shell of Cs isn't projected on, so the other atoms' shares take in part of that weight.", "The d shell of Tb is wide enough to take in part of the neighbours' states, so its weight in the filled states can be too high.", "These states are calculated without spin–orbit coupling, which would split Cs 5p and Te 5p.", "The remaining notes are on the crystal's structure and ground state.", "Tb is calculated as trivalent, with its 4f electrons held in the core, so their moment and levels are left out. Its PAW file is pslibrary's, regenerated with an added f projector that was set by agreement with VASP.", "The gap in r²SCAN+rVV10 is typically 20 to 30% too narrow, by our tests.", "With spin–orbit coupling a gap in r²SCAN+rVV10 is usually too narrow, so it needn't be nearer the real one than the gap without.", "The ground state's values with spin–orbit coupling are our DFT code's without it, plus the changes that VASP finds in r²SCAN, since our DFT code can't add it with our PAW files that hold 4f electrons in the core."], "caution": "The crystal's structure or ground state is in some doubt; see the notes after the results.", "structure": {"cell": {"a": 4.502, "b": 16.719, "c": 11.79}, "sites": [["Cs", "4c", 0, 0.2516, 0.25], ["Tb", "4a", 0, 0, 0], ["Cd", "4c", 0, 0.541, 0.25], ["Te", "4c", 0, 0.9357, 0.25], ["Te", "8f", 0, 0.3748, 0.5459]], "relaxed_in": "r²SCAN+rVV10", "starting_structure": "a measured one from the Crystallography Open Database"}, "values": {"filled_shells": {"Cs 5p": {"electrons_per_atom": 6.0, "centre_eV": -8.52, "lower_mark_eV": -8.8, "upper_mark_eV": -8.3}, "Tb 5d": {"electrons_per_atom": 1.9, "centre_eV": null, "lower_mark_eV": null, "upper_mark_eV": -1.2}, "Cd 4d": {"electrons_per_atom": 10.0, "centre_eV": -8.55, "lower_mark_eV": -9.1, "upper_mark_eV": -8.3}, "Te 5s": {"electrons_per_atom": 1.8, "centre_eV": -10.48, "lower_mark_eV": -11.1, "upper_mark_eV": -7.8}, "Te 5p": {"electrons_per_atom": 4.9, "centre_eV": -1.8, "lower_mark_eV": -3.6, "upper_mark_eV": -0.7}}, "shares_within_0.3_eV_of_the_valence_band_top_percent": {"Te 5p": 94, "Tb 5d": 2, "Cd 4d": 1, "the rest": 2}, "shares_within_0.3_eV_of_the_conduction_band_bottom_percent": {"Tb 5d": 72, "Te 5p": 8, "Te 5s": 1, "the rest": 19}, "shares_of_the_highest_filled_state_percent": {"Te 5p": 97, "Cd 4d": 1, "the rest": 1}, "shares_of_the_lowest_empty_state_percent": {"Tb 5d": 70, "Te 5p": 5, "Te 5s": 1, "the rest": 24}}, "ground_state": {"method": "r²SCAN+rVV10", "program": "our DFT code", "energy_above_hull_meV_per_atom": 0, "magnetic_order_without_4f_moments": "none"}, "notes_on_the_results": {"notes": ["Part of Tb 5d lies far down, among the s bands, which pull its lower mark down to −9.0 eV, and can pull its centre too, which comes out at −2.60 eV, so neither is given as a value.", "The highest energy at which Cs 5p holds most of the states is −8.37 eV, with no empty range between that and the next filled states.", "The remaining notes are on the crystal's structure and ground state.", "The ground state's band edges weren't searched for again with spin–orbit coupling, so its gap with that may be too wide."]}, "run_times": {"this_property": ["Our DFT code, r²SCAN+rVV10 single point with density of states (12 atoms, 108 k-points, 845-point k-mesh for the density of states): 57 s on 16 vCPUs (AMD EPYC)."]}}